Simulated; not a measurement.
{"formula": "Zr3Fe3NiGe2", "space_group": "P-62m", "property": "relaxed structure and formation energy", "method": {"name": "r²SCAN", "program": "dft", "known_error": "On magnetic metals in our tests, it missed measured formation enthalpies by 0.08 eV per atom and volumes by 2% on average. Its competing phases and elements may have used any of our builds. Put on one zero, their energies agreed within 0.13 meV per atom in nine of ten, but about one magnetic run in fifty ended in another state."}, "notes": ["A learned potential took the relaxation's first steps, and DFT finished it. No distortion of lower symmetry was looked for, except any that an order of spins or orbitals brings, so the crystal may be unstable against one.", "The hull is built from a list of measured and predicted phases of these elements, in the same method. Most of those were relaxed by a learned potential and then loosely by DFT, which in a few left the potential's cell as it was.", "In our tests the cohesive energies of 22 transition metals missed by 0.4 eV per atom on average, and a compound carries its elements' errors in proportion.", "The states at the Fermi level are averaged over about 0.1 eV.", "Our list of phases has no other structure of this formula, so none was compared.", "r²SCAN puts the magnetic metals Cr, Fe and Co too low in energy beside many of their compounds, so one that has been made can seem unstable, most of all where that element is among its competing phases. In our tests, the formation energies of CoSb, Co₂P, Zr₂Co, HfCo₂, FeGe, FeSi and Cr₃Si lay about 0.1 to 0.2 eV per atom above measured ones, but those of Pt's alloys with Cr or Fe (CrPt₃, FePt, FePt₃ and Fe₃Pt) lay about as far below.", "r²SCAN can give a metal moments that are too large, or that the real one lacks, and can choose the wrong order."], "values": {"formation_energy_eV_per_atom": -0.484, "energy_above_hull_meV_per_atom": 88, "cohesive_energy_eV_per_atom": 5.31, "band_gap_eV": 0.0, "states_at_fermi_level_per_eV_per_atom": 0.52, "unenhanced_sommerfeld_coefficient_mJ_per_K2_per_mol_of_atoms": 1.23, "density_g_per_cm3": 7.43, "volume_Å3_per_atom": 16.01, "magnetic_order": "ferromagnetic", "kind_of_order_is_decided_in_this_method": true, "net_moment_μB_per_formula_unit": 7.35, "dimensions_of_bonding": 3, "is_polar": false, "nearest_neighbours_Å": {"Fe–Ni": 2.44, "Fe–Ge": 2.62, "Zr–Ni": 2.7}, "neighbours": {"Zr": "1 Ni at 2.70 Å, 4 Ge at 2.76 Å, 6 Fe (4 at 2.99 and 2 at 3.04 Å) and 4 Zr at 3.55 Å", "Fe": "2 Ni at 2.44 Å, 2 Ge at 2.62 Å, 2 Fe at 2.78 Å and 6 Zr (4 at 2.99 and 2 at 3.04 Å)", "Ni": "6 Fe at 2.44 Å and 3 Zr at 2.70 Å", "Ge": "3 Fe at 2.62 Å and 6 Zr at 2.76 Å"}, "shortest_distances_of_other_pairs_Å": {"Ni–Ni": 3.68, "Ge–Ge": 3.68}, "lowest_mixture_of_other_formulas": [{"formula": "ZrFe5", "space_group": "F-43m", "share_of_atoms": 0.4, "formation_energy_eV_per_atom": -0.113, "structure_is_by_analogy": true}, {"formula": "ZrNiGe", "space_group": "F-43m", "share_of_atoms": 0.333, "formation_energy_eV_per_atom": -0.855, "structure_is_by_analogy": true}, {"formula": "Zr3Ge2", "space_group": "P4/mbm", "share_of_atoms": 0.167, "formation_energy_eV_per_atom": -0.894, "structure_is_by_analogy": true}, {"formula": "Zr5Ge4", "space_group": "P4_12_12", "share_of_atoms": 0.1, "formation_energy_eV_per_atom": -0.921, "structure_is_from": "the Materials Project"}], "energy_above_that_mixture_meV_per_atom": 88}, "structure": {"cell": {"a": 6.721, "c": 3.684}, "sites": [["Zr", "3f", 0.4016, 0, 0], ["Fe", "3g", 0.761, 0, 0.5], ["Ni", "1a", 0, 0, 0], ["Ge", "2d", "1/3", "2/3", 0.5]], "relaxed_in": "r²SCAN", "before_relaxation": {"source": "a calculated one from the Alexandria database", "space_group": "P-62m", "cell": {"a": 6.461, "c": 3.84}, "sites": [["Zr", "3f", 0.3921, 0, 0], ["Fe", "3g", 0.7782, 0, 0.5], ["Ni", "1a", 0, 0, 0], ["Ge", "2d", "1/3", "2/3", 0.5]]}}, "notes_on_the_results": {"notes": ["The formation energy is relative to ω-Zr (lower in r²SCAN than its usual form), ferromagnetic bcc Fe, ferromagnetic fcc Ni and diamond Ge."]}, "run_times": {"relaxation_and_ground_state": ["The learned potential PET-OMat, first guess at the structure, which DFT may not use (9 atoms): 9 s on 4 vCPUs (AMD EPYC).", "r²SCAN single point, 7 runs (9 atoms): from 12 s (96 k-points, spin-polarised) to 55 s (396 k-points, spin-polarised, light settings) on 4 vCPUs (AMD EPYC), summing to 3.1 min.", "r²SCAN single point, 9 runs (spin-polarised): from 18 s (18 atoms, 6×6×6 k-mesh, light settings) to 52 s (18 atoms, 448 k-points) on 16 vCPUs (AMD EPYC), summing to 4.8 min.", "r²SCAN relaxation, 3 runs (spin-polarised): from 22 s (9 atoms, 360 k-points, 8 steps) to 64 s (18 atoms, 144 k-points, 7 steps) on 16 vCPUs, summing to 2.2 min.", "r²SCAN single point with band energies (9 atoms, 896 k-points, bands at 148 k-points, spin-polarised): 33 s on 16 vCPUs (Intel Xeon).", "Together these used 2.2 vCPU-hours."]}}